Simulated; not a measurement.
{"series": "A free film of Hf0.5Zr0.5O2 with faces that come from the fluorite cube's {100}, 6 layers of cations thick, at its crystal's own lattice, with 2 × (H2O taken up) on each face of the cell", "what_changes": "the phase and its face", "about": "These values are gathered from the members' own records, and the series may have further members that aren't given here. A pair of members is compared in the methods that have both. The methods disagree on it if two put it in opposite orders, each by more than any stated margin, and it's otherwise too close to tell if one is within that margin. Signs are counted likewise. A percentage is null where the mean size is within the margin. Agreement between methods doesn't show that they're right.", "quantities": [{"quantity": "the mean surface energy of its two faces, against free H2O at 0 K, in J/m²", "methods_and_checks": ["Single points, in VASP unless another code is named, on r²SCAN+rVV10 structures that the learned potential PET-MAD searched, at 0 K with static nuclei. One-shot HSE06 is HSE06's energy and levels on r²SCAN+rVV10's orbitals, without self-consistency. r²SCAN+rVV10's adsorption energies of water, with no vibrations, against 10 heats measured on oxides' powders: 39% off on average (our mark is 25%), and 10 are too large in size; the changes between them are 59% off (mark 50%), and 26 of 33 go the right way. This missed our marks. r²SCAN+rVV10's adsorption energies of water and ammonia, with no vibrations, against 6 from thermal desorption off single faces of TiO2 and MgO: 24% off on average (our mark is 25%), and 5 are too large in size; the changes between them are 40% off (mark 50%), and 6 of 6 go the right way. This met our marks. r²SCAN+rVV10's surface energies with water, against 7 measured on powders: 62% off on average (our mark is 25%), and 0 are too large in size; the changes between them are 92% off (mark 50%), and 13 of 17 go the right way. This missed our marks. A search with twice the effort, from another seed, found a lower form, by over 0.02 J/m², in 3 of 34 films with an ending or moved ions that keep their phase. The largest gain was 0.09 J/m², or 8% of their mean surface energy. The records give the forms so found, but a film with no such start may have missed as much."], "members": [{"member": "antipolar orthorhombic (Pbca), (100)", "note": "The bare film that its change counts from is only metastable, 0.36 J/m² over one that has left the phase, in r²SCAN+rVV10.", "r²SCAN+rVV10": -0.09, "r²SCAN": -0.139, "PBEsol": -0.152, "LDA": -0.438, "one-shot HSE06": -0.034, "HSE06": -0.039}, {"member": "monoclinic (P2₁/c), (001)", "r²SCAN+rVV10": -0.046, "r²SCAN": -0.09, "PBEsol": -0.14, "LDA": -0.398, "one-shot HSE06": 0.03, "HSE06": 0.024}, {"member": "monoclinic (P2₁/c), (010)", "r²SCAN+rVV10": -0.162, "r²SCAN": -0.201, "PBEsol": -0.232, "LDA": -0.534, "one-shot HSE06": -0.091, "HSE06": -0.096}, {"member": "monoclinic (P2₁/c), (100)", "note": "It lies on another cut of the crystal than the one that breaks the fewest bonds, on which it ended higher or left its phase. Like films may lie on either cut, and a difference between them can be mainly due to that. The bare film that its change counts from lies on another cut of the crystal, so that change includes rearranging the film from one cut to the other.", "r²SCAN+rVV10": -0.134, "r²SCAN": -0.179, "PBEsol": -0.161, "LDA": -0.459, "one-shot HSE06": -0.066, "HSE06": -0.07}, {"member": "non-polar orthorhombic (Pbcn), (001)", "r²SCAN+rVV10": -0.211, "r²SCAN": -0.244, "PBEsol": -0.308, "LDA": -0.595, "one-shot HSE06": -0.136, "HSE06": -0.142}, {"member": "non-polar orthorhombic (Pbcn), (010)", "note": "A film that we count as having left this phase is 0.31 J/m² lower in r²SCAN+rVV10. Any faces with which it leaves its phase are passed over, so its faces needn't be those that it has at other thicknesses. The bare film that its change counts from is only metastable, 0.08 J/m² over one that has left the phase, in r²SCAN+rVV10.", "r²SCAN+rVV10": -0.073, "r²SCAN": -0.112, "PBEsol": -0.187, "LDA": -0.458, "one-shot HSE06": -0.015, "HSE06": -0.021}, {"member": "non-polar orthorhombic (Pbcn), (100)", "note": "The bare film that its change counts from is only metastable, 0.41 J/m² over one that has left the phase, in r²SCAN+rVV10.", "r²SCAN+rVV10": -0.02, "r²SCAN": -0.068, "PBEsol": -0.11, "LDA": -0.366, "one-shot HSE06": 0.009, "HSE06": 0.003}, {"member": "polar orthorhombic (Pca2₁), (001)", "note": "It has left its phase, as it was cut, and its middle fits the monoclinic (P2₁/c) crystal."}, {"member": "polar orthorhombic (Pca2₁), (010)", "note": "The bare film that its change counts from is only metastable, 0.40 J/m² over one that has left the phase, in r²SCAN+rVV10.", "r²SCAN+rVV10": -0.132, "r²SCAN": -0.173, "PBEsol": -0.187, "LDA": -0.476, "one-shot HSE06": -0.06, "HSE06": -0.064}, {"member": "polar orthorhombic (Pca2₁), (100)", "note": "The bare film that its change counts from is only metastable, 0.04 J/m² over one that has left the phase, in r²SCAN+rVV10.", "r²SCAN+rVV10": -0.069, "r²SCAN": -0.116, "PBEsol": -0.182, "LDA": -0.476, "one-shot HSE06": 0.008, "HSE06": 0.003}, {"member": "tetragonal (P4₂/nmc), (001)", "note": "A film that we count as having left this phase is 0.21 J/m² lower in r²SCAN+rVV10. Any faces with which it leaves its phase are passed over, so its faces needn't be those that it has at other thicknesses. It takes a lower and more distorted form than the like films of HfO2 and ZrO2, with which HfO2's fails our marks. The bare film that its change counts from is only metastable, 0.13 J/m² over one that has left the phase, in r²SCAN+rVV10.", "r²SCAN+rVV10": -0.11, "r²SCAN": -0.181, "PBEsol": -0.203, "LDA": -0.446, "one-shot HSE06": -0.063, "HSE06": -0.064}, {"member": "tetragonal (P4₂/nmc), (110)", "note": "A film that we count as having left this phase is 0.02 J/m² lower in r²SCAN+rVV10. The bare film that its change counts from is only metastable, 0.64 J/m² over one that has left the phase, in r²SCAN+rVV10.", "r²SCAN+rVV10": -0.238, "r²SCAN": -0.271, "PBEsol": -0.312, "LDA": -0.655, "one-shot HSE06": -0.125, "HSE06": -0.13}], "agreement": {"margin": 0.02, "all methods": {"on_each_member's_sign": {"agree": 7, "disagree": 1, "too_close_to_tell": 3}, "on_each_pair's_order": {"agree": 36, "disagree": 7, "too_close_to_tell": 12}}, "r²SCAN against r²SCAN+rVV10": {"on_each_member's_sign": {"agree": 10, "disagree": 0, "too_close_to_tell": 1}, "on_each_pair's_order": {"agree": 48, "disagree": 0, "too_close_to_tell": 7}, "mean_difference": -0.0445, "mean_absolute_difference_as_percent_of_the_mean_size": 38.1, "mean_absolute_difference_in_changes_between_members_as_percent_of_their_mean_size": 13.7}, "PBEsol against r²SCAN+rVV10": {"on_each_member's_sign": {"agree": 10, "disagree": 0, "too_close_to_tell": 1}, "on_each_pair's_order": {"agree": 40, "disagree": 4, "too_close_to_tell": 11}, "mean_difference": -0.0808, "mean_absolute_difference_as_percent_of_the_mean_size": 69.2, "mean_absolute_difference_in_changes_between_members_as_percent_of_their_mean_size": 38.3}, "LDA against r²SCAN+rVV10": {"on_each_member's_sign": {"agree": 10, "disagree": 0, "too_close_to_tell": 1}, "on_each_pair's_order": {"agree": 43, "disagree": 2, "too_close_to_tell": 10}, "mean_difference": -0.365, "mean_absolute_difference_as_percent_of_the_mean_size": 312.5, "mean_absolute_difference_in_changes_between_members_as_percent_of_their_mean_size": 44.1}, "one-shot HSE06 against r²SCAN+rVV10": {"on_each_member's_sign": {"agree": 7, "disagree": 1, "too_close_to_tell": 3}, "on_each_pair's_order": {"agree": 46, "disagree": 1, "too_close_to_tell": 8}, "mean_difference": 0.0675, "mean_absolute_difference_as_percent_of_the_mean_size": 57.7, "mean_absolute_difference_in_changes_between_members_as_percent_of_their_mean_size": 29.1}, "HSE06 against r²SCAN+rVV10": {"on_each_member's_sign": {"agree": 8, "disagree": 1, "too_close_to_tell": 2}, "on_each_pair's_order": {"agree": 46, "disagree": 1, "too_close_to_tell": 8}, "mean_difference": 0.0626, "mean_absolute_difference_as_percent_of_the_mean_size": 53.6, "mean_absolute_difference_in_changes_between_members_as_percent_of_their_mean_size": 28.5}}}, {"quantity": "the film's energy over the compound's usual crystal, against free H2O at 0 K, in meV per cation", "methods_and_checks": ["Single points, in VASP unless another code is named, on r²SCAN+rVV10 structures that the learned potential PET-MAD searched, at 0 K with static nuclei. One-shot HSE06 is HSE06's energy and levels on r²SCAN+rVV10's orbitals, without self-consistency. r²SCAN+rVV10's adsorption energies of water, with no vibrations, against 10 heats measured on oxides' powders: 39% off on average (our mark is 25%), and 10 are too large in size; the changes between them are 59% off (mark 50%), and 26 of 33 go the right way. This missed our marks. r²SCAN+rVV10's adsorption energies of water and ammonia, with no vibrations, against 6 from thermal desorption off single faces of TiO2 and MgO: 24% off on average (our mark is 25%), and 5 are too large in size; the changes between them are 40% off (mark 50%), and 6 of 6 go the right way. This met our marks. r²SCAN+rVV10's surface energies with water, against 7 measured on powders: 62% off on average (our mark is 25%), and 0 are too large in size; the changes between them are 92% off (mark 50%), and 13 of 17 go the right way. This missed our marks. A search with twice the effort, from another seed, found a lower form, by over 0.02 J/m², in 3 of 34 films with an ending or moved ions that keep their phase. The largest gain was 0.09 J/m², or 8% of their mean surface energy. The records give the forms so found, but a film with no such start may have missed as much."], "members": [{"member": "antipolar orthorhombic (Pbca), (100)", "note": "The bare film that its change counts from is only metastable, 0.36 J/m² over one that has left the phase, in r²SCAN+rVV10.", "r²SCAN+rVV10": -3.3, "r²SCAN": 2.5, "PBEsol": -1.1, "LDA": -94.0, "one-shot HSE06": 45.5, "HSE06": 44.8}, {"member": "monoclinic (P2₁/c), (001)", "r²SCAN+rVV10": -12.2, "r²SCAN": -24.7, "PBEsol": -38.7, "LDA": -109.8, "one-shot HSE06": 8.4, "HSE06": 6.9}, {"member": "monoclinic (P2₁/c), (010)", "r²SCAN+rVV10": -44.9, "r²SCAN": -55.6, "PBEsol": -64.0, "LDA": -147.4, "one-shot HSE06": -25.1, "HSE06": -26.5}, {"member": "monoclinic (P2₁/c), (100)", "note": "It lies on another cut of the crystal than the one that breaks the fewest bonds, on which it ended higher or left its phase. Like films may lie on either cut, and a difference between them can be mainly due to that. The bare film that its change counts from lies on another cut of the crystal, so that change includes rearranging the film from one cut to the other.", "r²SCAN+rVV10": -38.1, "r²SCAN": -51.2, "PBEsol": -46.0, "LDA": -131.1, "one-shot HSE06": -18.7, "HSE06": -20.1}, {"member": "non-polar orthorhombic (Pbcn), (001)", "r²SCAN+rVV10": 70.0, "r²SCAN": 36.0, "PBEsol": 56.4, "LDA": 19.7, "one-shot HSE06": 42.6, "HSE06": 42.8}, {"member": "non-polar orthorhombic (Pbcn), (010)", "note": "A film that we count as having left this phase is 0.31 J/m² lower in r²SCAN+rVV10. Any faces with which it leaves its phase are passed over, so its faces needn't be those that it has at other thicknesses. The bare film that its change counts from is only metastable, 0.08 J/m² over one that has left the phase, in r²SCAN+rVV10.", "r²SCAN+rVV10": 112.5, "r²SCAN": 77.4, "PBEsol": 95.9, "LDA": 71.7, "one-shot HSE06": 78.1, "HSE06": 78.6}, {"member": "non-polar orthorhombic (Pbcn), (100)", "note": "The bare film that its change counts from is only metastable, 0.41 J/m² over one that has left the phase, in r²SCAN+rVV10.", "r²SCAN+rVV10": 125.7, "r²SCAN": 86.4, "PBEsol": 112.3, "LDA": 81.5, "one-shot HSE06": 84.9, "HSE06": 85.0}, {"member": "polar orthorhombic (Pca2₁), (001)", "note": "It has left its phase, as it was cut, and its middle fits the monoclinic (P2₁/c) crystal.", "r²SCAN+rVV10": 5.1, "r²SCAN": 0.1, "PBEsol": -11.9, "LDA": -120.7, "one-shot HSE06": 24.8, "HSE06": 23.2}, {"member": "polar orthorhombic (Pca2₁), (010)", "note": "The bare film that its change counts from is only metastable, 0.40 J/m² over one that has left the phase, in r²SCAN+rVV10.", "r²SCAN+rVV10": 2.1, "r²SCAN": 6.9, "PBEsol": 3.6, "LDA": -88.3, "one-shot HSE06": 49.6, "HSE06": 48.8}, {"member": "polar orthorhombic (Pca2₁), (100)", "note": "The bare film that its change counts from is only metastable, 0.04 J/m² over one that has left the phase, in r²SCAN+rVV10.", "r²SCAN+rVV10": 20.4, "r²SCAN": 23.9, "PBEsol": 6.8, "LDA": -83.1, "one-shot HSE06": 68.3, "HSE06": 67.3}, {"member": "tetragonal (P4₂/nmc), (001)", "note": "A film that we count as having left this phase is 0.21 J/m² lower in r²SCAN+rVV10. Any faces with which it leaves its phase are passed over, so its faces needn't be those that it has at other thicknesses. It takes a lower and more distorted form than the like films of HfO2 and ZrO2, with which HfO2's fails our marks. The bare film that its change counts from is only metastable, 0.13 J/m² over one that has left the phase, in r²SCAN+rVV10.", "r²SCAN+rVV10": 65.2, "r²SCAN": 65.5, "PBEsol": 52.4, "LDA": -34.5, "one-shot HSE06": 108.8, "HSE06": 107.3}, {"member": "tetragonal (P4₂/nmc), (110)", "note": "A film that we count as having left this phase is 0.02 J/m² lower in r²SCAN+rVV10. The bare film that its change counts from is only metastable, 0.64 J/m² over one that has left the phase, in r²SCAN+rVV10.", "r²SCAN+rVV10": 29.9, "r²SCAN": 40.1, "PBEsol": 21.5, "LDA": -94.0, "one-shot HSE06": 91.8, "HSE06": 89.4}], "agreement": {"margin": 3.0, "all methods": {"on_each_member's_sign": {"agree": 5, "disagree": 7}, "on_each_pair's_order": {"agree": 51, "disagree": 12, "too_close_to_tell": 3}}, "r²SCAN against r²SCAN+rVV10": {"on_each_member's_sign": {"agree": 9, "disagree": 0, "too_close_to_tell": 3}, "on_each_pair's_order": {"agree": 62, "disagree": 2, "too_close_to_tell": 2}, "mean_difference": -10.4, "mean_absolute_difference_as_percent_of_the_mean_size": 32.9, "mean_absolute_difference_in_changes_between_members_as_percent_of_their_mean_size": 30.9}, "PBEsol against r²SCAN+rVV10": {"on_each_member's_sign": {"agree": 9, "disagree": 1, "too_close_to_tell": 2}, "on_each_pair's_order": {"agree": 64, "disagree": 1, "too_close_to_tell": 1}, "mean_difference": -12.1, "mean_absolute_difference_as_percent_of_the_mean_size": 28.8, "mean_absolute_difference_in_changes_between_members_as_percent_of_their_mean_size": 14.3}, "LDA against r²SCAN+rVV10": {"on_each_member's_sign": {"agree": 7, "disagree": 4, "too_close_to_tell": 1}, "on_each_pair's_order": {"agree": 60, "disagree": 4, "too_close_to_tell": 2}, "mean_difference": -88.5, "mean_absolute_difference_as_percent_of_the_mean_size": 200.7, "mean_absolute_difference_in_changes_between_members_as_percent_of_their_mean_size": 49.8}, "one-shot HSE06 against r²SCAN+rVV10": {"on_each_member's_sign": {"agree": 9, "disagree": 2, "too_close_to_tell": 1}, "on_each_pair's_order": {"agree": 55, "disagree": 9, "too_close_to_tell": 2}, "mean_difference": 18.9, "mean_absolute_difference_as_percent_of_the_mean_size": 81.6, "mean_absolute_difference_in_changes_between_members_as_percent_of_their_mean_size": 61.6}, "HSE06 against r²SCAN+rVV10": {"on_each_member's_sign": {"agree": 9, "disagree": 2, "too_close_to_tell": 1}, "on_each_pair's_order": {"agree": 55, "disagree": 9, "too_close_to_tell": 2}, "mean_difference": 17.9, "mean_absolute_difference_as_percent_of_the_mean_size": 79.1, "mean_absolute_difference_in_changes_between_members_as_percent_of_their_mean_size": 60.6}}}, {"quantity": "the film's gap, in eV", "methods_and_checks": ["Single points, in VASP unless another code is named, on r²SCAN+rVV10 structures that the learned potential PET-MAD searched, at 0 K with static nuclei. One-shot HSE06 is HSE06's energy and levels on r²SCAN+rVV10's orbitals, without self-consistency. The crystals' ionisation energies in HSE06, one-shot or self-consistent, against 9 from photoemission on oxides and GaN: 7% off on average (our mark is 10%), and 3 are too large in size; the changes between them are 71% off (mark 50%), and 24 of 27 go the right way. This missed our marks. A search with twice the effort, from another seed, found a lower form, by over 0.02 J/m², in 3 of 34 films with an ending or moved ions that keep their phase. The largest gain was 0.09 J/m², or 8% of their mean surface energy. The records give the forms so found, but a film with no such start may have missed as much. With hydrogen on the faces, the levels depend on which of several nearly tied arrangements is lowest. In 33 of our first 94 watered films with several forms, those within 0.1 eV of each other differed by over 0.5 eV in the vacuum's step, and by up to 1.9 eV, or 30% of an ionisation energy. One-shot gaps are wider than self-consistent ones by 10% in TiO2, 32% in CeO2, and within 5% of them in our other compounds that had both."], "members": [{"member": "antipolar orthorhombic (Pbca), (100)", "note": "The bare film that its change counts from is only metastable, 0.36 J/m² over one that has left the phase, in r²SCAN+rVV10.", "r²SCAN+rVV10": 4.48, "one-shot HSE06": 5.81, "HSE06": 5.67}, {"member": "monoclinic (P2₁/c), (001)", "r²SCAN+rVV10": 4.36, "one-shot HSE06": 5.56, "HSE06": 5.47}, {"member": "monoclinic (P2₁/c), (010)", "r²SCAN+rVV10": 4.4, "one-shot HSE06": 5.59, "HSE06": 5.49}, {"member": "monoclinic (P2₁/c), (100)", "note": "It lies on another cut of the crystal than the one that breaks the fewest bonds, on which it ended higher or left its phase. Like films may lie on either cut, and a difference between them can be mainly due to that. The bare film that its change counts from lies on another cut of the crystal, so that change includes rearranging the film from one cut to the other.", "r²SCAN+rVV10": 4.27, "one-shot HSE06": 5.36, "HSE06": 5.21}, {"member": "non-polar orthorhombic (Pbcn), (001)", "r²SCAN+rVV10": 4.97, "one-shot HSE06": 6.21, "HSE06": 6.11}, {"member": "non-polar orthorhombic (Pbcn), (010)", "note": "A film that we count as having left this phase is 0.31 J/m² lower in r²SCAN+rVV10. Any faces with which it leaves its phase are passed over, so its faces needn't be those that it has at other thicknesses. The bare film that its change counts from is only metastable, 0.08 J/m² over one that has left the phase, in r²SCAN+rVV10.", "r²SCAN+rVV10": 4.84, "one-shot HSE06": 6.09, "HSE06": 5.99}, {"member": "non-polar orthorhombic (Pbcn), (100)", "note": "The bare film that its change counts from is only metastable, 0.41 J/m² over one that has left the phase, in r²SCAN+rVV10.", "r²SCAN+rVV10": 5.28, "one-shot HSE06": 6.54, "HSE06": 6.43}, {"member": "polar orthorhombic (Pca2₁), (001)", "note": "It has left its phase, as it was cut, and its middle fits the monoclinic (P2₁/c) crystal.", "r²SCAN+rVV10": 4.44, "one-shot HSE06": 5.2, "HSE06": 5.09}, {"member": "polar orthorhombic (Pca2₁), (010)", "note": "The bare film that its change counts from is only metastable, 0.40 J/m² over one that has left the phase, in r²SCAN+rVV10.", "r²SCAN+rVV10": 4.58, "one-shot HSE06": 5.87, "HSE06": 5.77}, {"member": "polar orthorhombic (Pca2₁), (100)", "note": "The bare film that its change counts from is only metastable, 0.04 J/m² over one that has left the phase, in r²SCAN+rVV10.", "r²SCAN+rVV10": 4.53, "one-shot HSE06": 5.77, "HSE06": 5.66}, {"member": "tetragonal (P4₂/nmc), (001)", "note": "A film that we count as having left this phase is 0.21 J/m² lower in r²SCAN+rVV10. Any faces with which it leaves its phase are passed over, so its faces needn't be those that it has at other thicknesses. It takes a lower and more distorted form than the like films of HfO2 and ZrO2, with which HfO2's fails our marks. The bare film that its change counts from is only metastable, 0.13 J/m² over one that has left the phase, in r²SCAN+rVV10.", "r²SCAN+rVV10": 4.73, "one-shot HSE06": 5.98, "HSE06": 5.89}, {"member": "tetragonal (P4₂/nmc), (110)", "note": "A film that we count as having left this phase is 0.02 J/m² lower in r²SCAN+rVV10. The bare film that its change counts from is only metastable, 0.64 J/m² over one that has left the phase, in r²SCAN+rVV10.", "r²SCAN+rVV10": 4.85, "one-shot HSE06": 6.12, "HSE06": 5.93}], "agreement": {"margin": 0.05, "all methods": {"on_each_member's_sign": {"agree": 12, "disagree": 0}, "on_each_pair's_order": {"agree": 57, "disagree": 2, "too_close_to_tell": 7}}, "one-shot HSE06 against r²SCAN+rVV10": {"on_each_member's_sign": {"agree": 12, "disagree": 0}, "on_each_pair's_order": {"agree": 58, "disagree": 2, "too_close_to_tell": 6}, "mean_difference": 1.2, "mean_absolute_difference_as_percent_of_the_mean_size": 25.8, "mean_absolute_difference_in_changes_between_members_as_percent_of_their_mean_size": 39.8}, "HSE06 against r²SCAN+rVV10": {"on_each_member's_sign": {"agree": 12, "disagree": 0}, "on_each_pair's_order": {"agree": 57, "disagree": 2, "too_close_to_tell": 7}, "mean_difference": 1.08, "mean_absolute_difference_as_percent_of_the_mean_size": 23.3, "mean_absolute_difference_in_changes_between_members_as_percent_of_their_mean_size": 40.7}}}, {"quantity": "the crystal's ionisation energy through the film's faces, as their mean, in eV", "methods_and_checks": ["Single points, in VASP unless another code is named, on r²SCAN+rVV10 structures that the learned potential PET-MAD searched, at 0 K with static nuclei. One-shot HSE06 is HSE06's energy and levels on r²SCAN+rVV10's orbitals, without self-consistency. The crystals' ionisation energies in HSE06, one-shot or self-consistent, against 9 from photoemission on oxides and GaN: 7% off on average (our mark is 10%), and 3 are too large in size; the changes between them are 71% off (mark 50%), and 24 of 27 go the right way. This missed our marks. A search with twice the effort, from another seed, found a lower form, by over 0.02 J/m², in 3 of 34 films with an ending or moved ions that keep their phase. The largest gain was 0.09 J/m², or 8% of their mean surface energy. The records give the forms so found, but a film with no such start may have missed as much. With hydrogen on the faces, the levels depend on which of several nearly tied arrangements is lowest. In 33 of our first 94 watered films with several forms, those within 0.1 eV of each other differed by over 0.5 eV in the vacuum's step, and by up to 1.9 eV, or 30% of an ionisation energy. One-shot gaps are wider than self-consistent ones by 10% in TiO2, 32% in CeO2, and within 5% of them in our other compounds that had both."], "members": [{"member": "antipolar orthorhombic (Pbca), (100)", "note": "The bare film that its change counts from is only metastable, 0.36 J/m² over one that has left the phase, in r²SCAN+rVV10.", "r²SCAN+rVV10": 7.34, "one-shot HSE06": 8.1, "HSE06": 8.14}, {"member": "monoclinic (P2₁/c), (001)", "r²SCAN+rVV10": 6.33, "one-shot HSE06": 7.07, "HSE06": 7.03}, {"member": "monoclinic (P2₁/c), (010)", "r²SCAN+rVV10": 6.0, "one-shot HSE06": 6.74, "HSE06": 6.74}, {"member": "monoclinic (P2₁/c), (100)", "note": "It lies on another cut of the crystal than the one that breaks the fewest bonds, on which it ended higher or left its phase. Like films may lie on either cut, and a difference between them can be mainly due to that. The bare film that its change counts from lies on another cut of the crystal, so that change includes rearranging the film from one cut to the other.", "r²SCAN+rVV10": 5.28, "one-shot HSE06": 6.01, "HSE06": 5.96}, {"member": "non-polar orthorhombic (Pbcn), (001)", "r²SCAN+rVV10": 7.02, "one-shot HSE06": 7.78, "HSE06": 7.81}, {"member": "non-polar orthorhombic (Pbcn), (010)", "note": "A film that we count as having left this phase is 0.31 J/m² lower in r²SCAN+rVV10. Any faces with which it leaves its phase are passed over, so its faces needn't be those that it has at other thicknesses. The bare film that its change counts from is only metastable, 0.08 J/m² over one that has left the phase, in r²SCAN+rVV10.", "r²SCAN+rVV10": 6.56, "one-shot HSE06": 7.32, "HSE06": 7.33}, {"member": "non-polar orthorhombic (Pbcn), (100)", "note": "The bare film that its change counts from is only metastable, 0.41 J/m² over one that has left the phase, in r²SCAN+rVV10.", "r²SCAN+rVV10": 7.5, "one-shot HSE06": 8.25, "HSE06": 8.29}, {"member": "polar orthorhombic (Pca2₁), (001)", "note": "It has left its phase, as it was cut, and its middle fits the monoclinic (P2₁/c) crystal."}, {"member": "polar orthorhombic (Pca2₁), (010)", "note": "The bare film that its change counts from is only metastable, 0.40 J/m² over one that has left the phase, in r²SCAN+rVV10.", "r²SCAN+rVV10": 7.22, "one-shot HSE06": 7.97, "HSE06": 8.01}, {"member": "polar orthorhombic (Pca2₁), (100)", "note": "The bare film that its change counts from is only metastable, 0.04 J/m² over one that has left the phase, in r²SCAN+rVV10.", "r²SCAN+rVV10": 6.25, "one-shot HSE06": 7.0, "HSE06": 6.98}, {"member": "tetragonal (P4₂/nmc), (001)", "note": "A film that we count as having left this phase is 0.21 J/m² lower in r²SCAN+rVV10. Any faces with which it leaves its phase are passed over, so its faces needn't be those that it has at other thicknesses. It takes a lower and more distorted form than the like films of HfO2 and ZrO2, with which HfO2's fails our marks. The bare film that its change counts from is only metastable, 0.13 J/m² over one that has left the phase, in r²SCAN+rVV10.", "r²SCAN+rVV10": 6.6, "one-shot HSE06": 7.31, "HSE06": 7.29}, {"member": "tetragonal (P4₂/nmc), (110)", "note": "A film that we count as having left this phase is 0.02 J/m² lower in r²SCAN+rVV10. The bare film that its change counts from is only metastable, 0.64 J/m² over one that has left the phase, in r²SCAN+rVV10.", "r²SCAN+rVV10": 6.05, "one-shot HSE06": 6.75, "HSE06": 6.74}], "agreement": {"margin": 0.05, "all methods": {"on_each_member's_sign": {"agree": 11, "disagree": 0}, "on_each_pair's_order": {"agree": 52, "disagree": 0, "too_close_to_tell": 3}}, "one-shot HSE06 against r²SCAN+rVV10": {"on_each_member's_sign": {"agree": 11, "disagree": 0}, "on_each_pair's_order": {"agree": 53, "disagree": 0, "too_close_to_tell": 2}, "mean_difference": 0.741, "mean_absolute_difference_as_percent_of_the_mean_size": 11.3, "mean_absolute_difference_in_changes_between_members_as_percent_of_their_mean_size": 2.8}, "HSE06 against r²SCAN+rVV10": {"on_each_member's_sign": {"agree": 11, "disagree": 0}, "on_each_pair's_order": {"agree": 52, "disagree": 0, "too_close_to_tell": 3}, "mean_difference": 0.743, "mean_absolute_difference_as_percent_of_the_mean_size": 11.3, "mean_absolute_difference_in_changes_between_members_as_percent_of_their_mean_size": 7.0}}}, {"quantity": "the energy of the change from the bare film, against free H2O at 0 K, in eV for each (H2O taken up)", "methods_and_checks": ["Single points, in VASP unless another code is named, on r²SCAN+rVV10 structures that the learned potential PET-MAD searched, at 0 K with static nuclei. One-shot HSE06 is HSE06's energy and levels on r²SCAN+rVV10's orbitals, without self-consistency. r²SCAN+rVV10's adsorption energies of water, with no vibrations, against 10 heats measured on oxides' powders: 39% off on average (our mark is 25%), and 10 are too large in size; the changes between them are 59% off (mark 50%), and 26 of 33 go the right way. This missed our marks. r²SCAN+rVV10's adsorption energies of water and ammonia, with no vibrations, against 6 from thermal desorption off single faces of TiO2 and MgO: 24% off on average (our mark is 25%), and 5 are too large in size; the changes between them are 40% off (mark 50%), and 6 of 6 go the right way. This met our marks. r²SCAN+rVV10's surface energies with water, against 7 measured on powders: 62% off on average (our mark is 25%), and 0 are too large in size; the changes between them are 92% off (mark 50%), and 13 of 17 go the right way. This missed our marks. A search with twice the effort, from another seed, found a lower form, by over 0.02 J/m², in 3 of 34 films with an ending or moved ions that keep their phase. The largest gain was 0.09 J/m², or 8% of their mean surface energy. The records give the forms so found, but a film with no such start may have missed as much."], "members": [{"member": "antipolar orthorhombic (Pbca), (100)", "note": "The bare film that its change counts from is only metastable, 0.36 J/m² over one that has left the phase, in r²SCAN+rVV10.", "r²SCAN+rVV10": -1.924, "r²SCAN": -1.758, "PBEsol": -1.64, "LDA": -2.061, "one-shot HSE06": -1.558, "HSE06": -1.558}, {"member": "monoclinic (P2₁/c), (001)", "r²SCAN+rVV10": -1.635, "r²SCAN": -1.461, "PBEsol": -1.461, "LDA": -1.912, "one-shot HSE06": -1.256, "HSE06": -1.259}, {"member": "monoclinic (P2₁/c), (010)", "r²SCAN+rVV10": -1.534, "r²SCAN": -1.381, "PBEsol": -1.349, "LDA": -1.808, "one-shot HSE06": -1.199, "HSE06": -1.203}, {"member": "monoclinic (P2₁/c), (100)", "note": "It lies on another cut of the crystal than the one that breaks the fewest bonds, on which it ended higher or left its phase. Like films may lie on either cut, and a difference between them can be mainly due to that. The bare film that its change counts from lies on another cut of the crystal, so that change includes rearranging the film from one cut to the other.", "r²SCAN+rVV10": -1.882, "r²SCAN": -1.726, "PBEsol": -1.591, "LDA": -2.035, "one-shot HSE06": -1.527, "HSE06": -1.529}, {"member": "non-polar orthorhombic (Pbcn), (001)", "r²SCAN+rVV10": -1.888, "r²SCAN": -1.725, "PBEsol": -1.674, "LDA": -2.109, "one-shot HSE06": -1.514, "HSE06": -1.516}, {"member": "non-polar orthorhombic (Pbcn), (010)", "note": "A film that we count as having left this phase is 0.31 J/m² lower in r²SCAN+rVV10. Any faces with which it leaves its phase are passed over, so its faces needn't be those that it has at other thicknesses. The bare film that its change counts from is only metastable, 0.08 J/m² over one that has left the phase, in r²SCAN+rVV10.", "r²SCAN+rVV10": -1.366, "r²SCAN": -1.235, "PBEsol": -1.216, "LDA": -1.596, "one-shot HSE06": -1.081, "HSE06": -1.082}, {"member": "non-polar orthorhombic (Pbcn), (100)", "note": "The bare film that its change counts from is only metastable, 0.41 J/m² over one that has left the phase, in r²SCAN+rVV10.", "r²SCAN+rVV10": -2.108, "r²SCAN": -1.947, "PBEsol": -1.822, "LDA": -2.244, "one-shot HSE06": -1.738, "HSE06": -1.738}, {"member": "polar orthorhombic (Pca2₁), (010)", "note": "The bare film that its change counts from is only metastable, 0.40 J/m² over one that has left the phase, in r²SCAN+rVV10.", "r²SCAN+rVV10": -1.935, "r²SCAN": -1.769, "PBEsol": -1.651, "LDA": -2.073, "one-shot HSE06": -1.569, "HSE06": -1.569}, {"member": "polar orthorhombic (Pca2₁), (100)", "note": "The bare film that its change counts from is only metastable, 0.04 J/m² over one that has left the phase, in r²SCAN+rVV10.", "r²SCAN+rVV10": -1.546, "r²SCAN": -1.367, "PBEsol": -1.374, "LDA": -1.829, "one-shot HSE06": -1.149, "HSE06": -1.151}, {"member": "tetragonal (P4₂/nmc), (001)", "note": "A film that we count as having left this phase is 0.21 J/m² lower in r²SCAN+rVV10. Any faces with which it leaves its phase are passed over, so its faces needn't be those that it has at other thicknesses. It takes a lower and more distorted form than the like films of HfO2 and ZrO2, with which HfO2's fails our marks. The bare film that its change counts from is only metastable, 0.13 J/m² over one that has left the phase, in r²SCAN+rVV10.", "r²SCAN+rVV10": -1.45, "r²SCAN": -1.286, "PBEsol": -1.278, "LDA": -1.72, "one-shot HSE06": -1.088, "HSE06": -1.09}, {"member": "tetragonal (P4₂/nmc), (110)", "note": "A film that we count as having left this phase is 0.02 J/m² lower in r²SCAN+rVV10. The bare film that its change counts from is only metastable, 0.64 J/m² over one that has left the phase, in r²SCAN+rVV10.", "r²SCAN+rVV10": -1.99, "r²SCAN": -1.793, "PBEsol": -1.78, "LDA": -2.327, "one-shot HSE06": -1.586, "HSE06": -1.588}], "agreement": {"margin": 0.03, "all methods": {"on_each_member's_sign": {"agree": 11, "disagree": 0}, "on_each_pair's_order": {"agree": 45, "disagree": 3, "too_close_to_tell": 7}}, "r²SCAN against r²SCAN+rVV10": {"on_each_member's_sign": {"agree": 11, "disagree": 0}, "on_each_pair's_order": {"agree": 51, "disagree": 0, "too_close_to_tell": 4}, "mean_difference": 0.165, "mean_absolute_difference_as_percent_of_the_mean_size": 9.4, "mean_absolute_difference_in_changes_between_members_as_percent_of_their_mean_size": 6.2}, "PBEsol against r²SCAN+rVV10": {"on_each_member's_sign": {"agree": 11, "disagree": 0}, "on_each_pair's_order": {"agree": 50, "disagree": 1, "too_close_to_tell": 4}, "mean_difference": 0.22, "mean_absolute_difference_as_percent_of_the_mean_size": 12.6, "mean_absolute_difference_in_changes_between_members_as_percent_of_their_mean_size": 21.6}, "LDA against r²SCAN+rVV10": {"on_each_member's_sign": {"agree": 11, "disagree": 0}, "on_each_pair's_order": {"agree": 48, "disagree": 3, "too_close_to_tell": 4}, "mean_difference": -0.223, "mean_absolute_difference_as_percent_of_the_mean_size": 12.8, "mean_absolute_difference_in_changes_between_members_as_percent_of_their_mean_size": 28.4}, "one-shot HSE06 against r²SCAN+rVV10": {"on_each_member's_sign": {"agree": 11, "disagree": 0}, "on_each_pair's_order": {"agree": 49, "disagree": 0, "too_close_to_tell": 6}, "mean_difference": 0.363, "mean_absolute_difference_as_percent_of_the_mean_size": 20.7, "mean_absolute_difference_in_changes_between_members_as_percent_of_their_mean_size": 11.7}, "HSE06 against r²SCAN+rVV10": {"on_each_member's_sign": {"agree": 11, "disagree": 0}, "on_each_pair's_order": {"agree": 48, "disagree": 0, "too_close_to_tell": 7}, "mean_difference": 0.361, "mean_absolute_difference_as_percent_of_the_mean_size": 20.6, "mean_absolute_difference_in_changes_between_members_as_percent_of_their_mean_size": 11.7}}}, {"quantity": "the mean surface stress, in N/m", "methods_and_checks": ["Single points, in VASP unless another code is named, on r²SCAN+rVV10 structures that the learned potential PET-MAD searched, at 0 K with static nuclei. One-shot HSE06 is HSE06's energy and levels on r²SCAN+rVV10's orbitals, without self-consistency. It hasn't been checked against measurements. A search with twice the effort, from another seed, found a lower form, by over 0.02 J/m², in 3 of 34 films with an ending or moved ions that keep their phase. The largest gain was 0.09 J/m², or 8% of their mean surface energy. The records give the forms so found, but a film with no such start may have missed as much."], "members": [{"member": "antipolar orthorhombic (Pbca), (100)", "note": "The bare film that its change counts from is only metastable, 0.36 J/m² over one that has left the phase, in r²SCAN+rVV10.", "r²SCAN+rVV10": -1.57}, {"member": "monoclinic (P2₁/c), (001)", "r²SCAN+rVV10": 0.68}, {"member": "monoclinic (P2₁/c), (010)", "r²SCAN+rVV10": -0.74}, {"member": "monoclinic (P2₁/c), (100)", "note": "It lies on another cut of the crystal than the one that breaks the fewest bonds, on which it ended higher or left its phase. Like films may lie on either cut, and a difference between them can be mainly due to that. The bare film that its change counts from lies on another cut of the crystal, so that change includes rearranging the film from one cut to the other.", "r²SCAN+rVV10": -1.6}, {"member": "non-polar orthorhombic (Pbcn), (001)", "r²SCAN+rVV10": 0.11}, {"member": "non-polar orthorhombic (Pbcn), (010)", "note": "A film that we count as having left this phase is 0.31 J/m² lower in r²SCAN+rVV10. Any faces with which it leaves its phase are passed over, so its faces needn't be those that it has at other thicknesses. The bare film that its change counts from is only metastable, 0.08 J/m² over one that has left the phase, in r²SCAN+rVV10.", "r²SCAN+rVV10": 0.16}, {"member": "non-polar orthorhombic (Pbcn), (100)", "note": "The bare film that its change counts from is only metastable, 0.41 J/m² over one that has left the phase, in r²SCAN+rVV10.", "r²SCAN+rVV10": -0.98}, {"member": "polar orthorhombic (Pca2₁), (001)", "note": "It has left its phase, as it was cut, and its middle fits the monoclinic (P2₁/c) crystal."}, {"member": "polar orthorhombic (Pca2₁), (010)", "note": "The bare film that its change counts from is only metastable, 0.40 J/m² over one that has left the phase, in r²SCAN+rVV10.", "r²SCAN+rVV10": -1.39}, {"member": "polar orthorhombic (Pca2₁), (100)", "note": "The bare film that its change counts from is only metastable, 0.04 J/m² over one that has left the phase, in r²SCAN+rVV10.", "r²SCAN+rVV10": -0.36}, {"member": "tetragonal (P4₂/nmc), (001)", "note": "A film that we count as having left this phase is 0.21 J/m² lower in r²SCAN+rVV10. Any faces with which it leaves its phase are passed over, so its faces needn't be those that it has at other thicknesses. It takes a lower and more distorted form than the like films of HfO2 and ZrO2, with which HfO2's fails our marks. The bare film that its change counts from is only metastable, 0.13 J/m² over one that has left the phase, in r²SCAN+rVV10.", "r²SCAN+rVV10": -1.07}, {"member": "tetragonal (P4₂/nmc), (110)", "note": "A film that we count as having left this phase is 0.02 J/m² lower in r²SCAN+rVV10. The bare film that its change counts from is only metastable, 0.64 J/m² over one that has left the phase, in r²SCAN+rVV10.", "r²SCAN+rVV10": -0.33}]}, {"quantity": "the vacuum's level beside the polarisation's negative face, over that beside its positive one, in eV", "methods_and_checks": ["Single points, in VASP unless another code is named, on r²SCAN+rVV10 structures that the learned potential PET-MAD searched, at 0 K with static nuclei. One-shot HSE06 is HSE06's energy and levels on r²SCAN+rVV10's orbitals, without self-consistency. It hasn't been checked against measurements. A search with twice the effort, from another seed, found a lower form, by over 0.02 J/m², in 3 of 34 films with an ending or moved ions that keep their phase. The largest gain was 0.09 J/m², or 8% of their mean surface energy. The records give the forms so found, but a film with no such start may have missed as much. With hydrogen on the faces, the levels depend on which of several nearly tied arrangements is lowest. In 33 of our first 94 watered films with several forms, those within 0.1 eV of each other differed by over 0.5 eV in the vacuum's step, and by up to 1.9 eV, or 30% of an ionisation energy."], "members": [{"member": "polar orthorhombic (Pca2₁), (001)", "note": "It has left its phase, as it was cut, and its middle fits the monoclinic (P2₁/c) crystal.", "r²SCAN+rVV10": 0.44, "r²SCAN": 0.44, "PBEsol": 0.43, "LDA": 0.44}, {"member": "polar orthorhombic (Pca2₁), (100)", "note": "The bare film that its change counts from is only metastable, 0.04 J/m² over one that has left the phase, in r²SCAN+rVV10.", "r²SCAN+rVV10": 0.36, "r²SCAN": 0.36, "PBEsol": 0.34, "LDA": 0.33}], "agreement": {"margin": 0.05, "all methods": {"on_each_member's_sign": {"agree": 2, "disagree": 0}, "on_each_pair's_order": {"agree": 1, "disagree": 0}}, "r²SCAN against r²SCAN+rVV10": {"on_each_member's_sign": {"agree": 2, "disagree": 0}, "on_each_pair's_order": {"agree": 1, "disagree": 0}, "mean_difference": 0.0, "mean_absolute_difference_as_percent_of_the_mean_size": 0.0, "mean_absolute_difference_in_changes_between_members_as_percent_of_their_mean_size": 0.0}, "PBEsol against r²SCAN+rVV10": {"on_each_member's_sign": {"agree": 2, "disagree": 0}, "on_each_pair's_order": {"agree": 1, "disagree": 0}, "mean_difference": -0.015, "mean_absolute_difference_as_percent_of_the_mean_size": 3.7, "mean_absolute_difference_in_changes_between_members_as_percent_of_their_mean_size": 12.5}, "LDA against r²SCAN+rVV10": {"on_each_member's_sign": {"agree": 2, "disagree": 0}, "on_each_pair's_order": {"agree": 1, "disagree": 0}, "mean_difference": -0.015, "mean_absolute_difference_as_percent_of_the_mean_size": 3.7, "mean_absolute_difference_in_changes_between_members_as_percent_of_their_mean_size": 37.5}}}, {"quantity": "the polar shift in the film's middle, as a percentage of the crystal's", "methods_and_checks": ["Single points, in VASP unless another code is named, on r²SCAN+rVV10 structures that the learned potential PET-MAD searched, at 0 K with static nuclei. One-shot HSE06 is HSE06's energy and levels on r²SCAN+rVV10's orbitals, without self-consistency. It hasn't been checked against measurements. A search with twice the effort, from another seed, found a lower form, by over 0.02 J/m², in 3 of 34 films with an ending or moved ions that keep their phase. The largest gain was 0.09 J/m², or 8% of their mean surface energy. The records give the forms so found, but a film with no such start may have missed as much. With hydrogen on the faces, the levels depend on which of several nearly tied arrangements is lowest. In 33 of our first 94 watered films with several forms, those within 0.1 eV of each other differed by over 0.5 eV in the vacuum's step, and by up to 1.9 eV, or 30% of an ionisation energy."], "members": [{"member": "polar orthorhombic (Pca2₁), (001)", "note": "It has left its phase, as it was cut, and its middle fits the monoclinic (P2₁/c) crystal."}, {"member": "polar orthorhombic (Pca2₁), (010)", "note": "The bare film that its change counts from is only metastable, 0.40 J/m² over one that has left the phase, in r²SCAN+rVV10.", "r²SCAN+rVV10": 105.0}, {"member": "polar orthorhombic (Pca2₁), (100)", "note": "The bare film that its change counts from is only metastable, 0.04 J/m² over one that has left the phase, in r²SCAN+rVV10.", "r²SCAN+rVV10": 97.0}]}]}